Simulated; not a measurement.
{"formula": "Ga5Al2", "space_group": "P4/mbm", "property": "optical response and colour of a metal", "method": {"name": "r²SCAN", "program": "dft", "known_error": "In our tests on 21 metals, its reflectance near 633 nm missed the measured one by 4 percentage points in the median, but by 19 to 28 in copper, TiN and AuAl₂, and in an earlier test by 38 in VN."}, "notes": ["The spectrum is that of independent particles, without local fields or spin–orbit coupling. The free electrons' damping isn't calculated, but taken as 0.1 eV. The transitions between bands are smeared by 0.1 eV, and their lifetimes, which would smooth peaks and dips, are left out.", "A reflectance is a flat surface's at normal incidence, and the colour is that of its mirror reflection in daylight. They and ε are means over polarisations. The film is free-standing and has that mean ε, and the sunlight is AM1.5G. The sphere is far smaller than the wavelength, and a value for a range is a mean over photon energy.", "The lowest plasmon is taken as the first energy at which ε₁ rises through zero with an ε₂ under 2, or under 5 if that zero is sharp. The strongest peak of energy loss can lie far higher. Over 8 eV ε₁ often grazes zero, so the plasmon can be many eV wide, and another zero could have counted. Its energy hasn't been tested against measurement."], "structure": {"cell": {"a": 9.339, "c": 2.791}, "sites": [["Ga", "2c", 0, 0.5, 0.5], ["Ga", "8j", 0.0609, 0.2045, 0.5], ["Al", "4g", 0.1817, 0.6817, 0]], "relaxed_in": "r²SCAN", "starting_structure": "a calculated one from the Open Quantum Materials Database"}, "values": {"unscreened_plasma_energy_of_free_electrons_eV": 9.2, "polarisation_of_plasmon_and_onset": "none, as they are those of the mean ε", "lowest_plasmon_eV": 14.29, "interband_onset_eV": null, "reflectance_percent": {"450 nm": 90, "550 nm": 90, "633 nm": 91, "650 nm": 91}, "permittivity_at_633_nm": {"ε1": -54, "ε2": 22}, "interband_ε2": {"0.5 eV": 242, "0.75 eV": 167, "1 eV": 92, "1.25 eV": 57, "1.5 eV": 41, "2 eV": 20, "3 eV": 7.3, "5 eV": 1.4}, "plasmonic_quality_−ε1/ε2_at_633_nm": 2.5, "colour_CIELAB": {"L*": 96, "a*": 1, "b*": 0, "C*": 1}, "sunlight_absorbed_by_an_opaque_piece_percent": 9, "daylight_through_a_10_nm_film_percent": 9, "width_of_hyperbolic_range_eV": 0.0, "absorption_of_a_small_sphere_in_water_um2_per_um3": {"400 to 700 nm": 2.9, "700 to 1350 nm": 0.67}, "mean_interband_ε2_from_800_to_2500_nm": 110}, "ground_state": {"method": "r²SCAN", "program": "dft", "energy_above_hull_meV_per_atom": 94, "magnetic_order": "none"}, "notes_on_the_results": {"notes": ["With the transitions between bands, the lowest plasmon lies at 14.29 eV, where the mean ε₁ rises through zero and ε₂, with the free electrons' part, is 0.07.", "The mean ε₂ of the transitions between bands is already over 1 at 0.3 eV, the lowest energy that is looked at, so no onset is given. A clear window, in which it stays under 1 just above the plasmon, is looked for only where the plasmon lies under 5 eV.", "The absorption of a small sphere of it in water has no strong, clear peak between 0.5 and 5 eV, but rises to 26 μm² per μm³ by 5 eV. The sphere's plasmon needs ε₁ near −3.5 and a small ε₂."]}, "run_times": {"this_property": ["r²SCAN single point with independent-particle optics (14 atoms, 256 k-points, 148 bands, k·p interpolation between the k-points): 3.8 min on 4 vCPUs (Intel Xeon)."]}}